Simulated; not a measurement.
{"formula": "Nb2Co2Zn", "space_group": "P4/mbm", "property": "magnetic moments under pressure", "method": {"name": "r²SCAN, from cells of slightly less and more volume with the shape and atoms relaxed, at 0 K", "program": "dft", "known_error": "In our tests of r²SCAN on three strongly magnetic metals, the net moment's fall with pressure was within 12% of the measured one in two of them, but three times too small in YFe₂, and in 29 crystals whose d ln m/d ln V was 1 or more, another meta-GGA found no magnetic order in half, and typically differed by a factor of two in the rest."}, "notes": ["The remaining notes are on the crystal's structure and ground state.", "r²SCAN puts the magnetic metals Cr, Fe and Co too low in energy beside many of their compounds, so one that has been made can seem unstable, most of all where that element is among its competing phases.", "r²SCAN can give a metal moments that are too large, or that the real one lacks, and can choose the wrong order."], "values": {"log_moment_slope_with_log_volume": 4.72, "hydrostatic_bulk_modulus_GPa": 173}, "structure": {"cell": {"a": 6.896, "c": 3.006}, "sites": [["Nb", "4g", 0.1713, 0.6713, 0], ["Co", "4h", 0.3714, 0.8714, 0.5], ["Zn", "2b", 0, 0, 0.5]], "relaxed_in": "r²SCAN", "starting_structure": "a calculated one from the Alexandria database"}, "ground_state": {"method": "r²SCAN", "program": "dft", "energy_above_hull_meV_per_atom": 86, "magnetic_order": "antiferromagnetic"}, "notes_on_the_results": {"notes": ["With 2% less and more volume (steps of 0.02 in ln V), and the shape and atoms relaxed, in the same magnetic order, the pressure changes by +3.62 and −3.30 GPa, which is a bulk modulus of 173 GPa. Each 1% of volume changes a by 0.35% and c by 0.31%.", "The integral of the spin density's size, which is 0.45 μB per atom, changes by −9.62% when squeezed and by +9.28% when stretched, so d ln m/d ln V is 4.72."]}, "run_times": {"this_property": ["r²SCAN relaxation in a fixed cell, 5 runs (10 atoms, 600 k-points, spin-polarised): from 19 s (1 step) to 37 s (4 steps) on 16 vCPUs (AMD EPYC), summing to 2.4 min."]}}